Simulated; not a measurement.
{"property": "binding energies and charge levels of a defect pair", "host": "silicon", "formula": "Si", "space_group": "Fd-3m", "defect": "Zn on a site of Si next to an interstitial Si", "symbol": "Zn_Si–Si_i", "method": "The defects' values and the gaps are calculated by DFT, and not measured. The main ones are the hybrid HSE06's, with r²SCAN's beside them where those were obtained. The program is the DFT code, a plane-wave PAW code, at 420 eV, with one mean-value k-point in each supercell. In every functional the cell is held at r²SCAN's lattice, and the host's sites and the distances between them are r²SCAN's. At each charge r²SCAN relaxed many starts in the small cell (sites, bonds made or broken, spins and random moves), and the best of those in the main cell. HSE06 then relaxed the best few at the charges that might be stable, with further starts where a carrier might settle on one atom. In the main cell the lowest states' energies add r²SCAN's change from that k-point to a 2×2×2 mesh. Charged cells have Kumagai and Oba's correction (Phys. Rev. B 89, 195205), by our own code, with the static permittivity. Band edges are the perfect crystal's in the same functional, a hybrid's from a coarse mesh plus r²SCAN's change to a fine one, and they aren't shifted to the measured gap. As a check of the size, r²SCAN's lowest structures were relaxed again in the large cell. There is no spin–orbit coupling, dispersion term or vibrational energy. Each run's spin is collinear and fixed. Open shells with no net spin were tried only on dangling bonds in a covalent crystal, or where some moments had turned over by themselves. Holes on separate anions were mostly tried only with parallel spins, so their net spin is undecided.", "known_error": "Against 60 measured levels of pairs, most of them in Si and none a deep one in an oxide, this method's HSE06 missed by 0.09 eV on average and by at most 0.42, so close levels or spins may be in the wrong order, and 14 of the 60 came out metastable or at or beyond a band's edge. Against 18 measured binding energies HSE06 missed by 0.21 eV on average and by at most 0.74, nearly always binding too strongly. Other functionals' values weren't checked against measurements. Levels in wide-gap oxides and nitrides are probably less sure, since they move with the share of exact exchange. The large cell moved about 95% of r²SCAN's levels and bindings by 0.09 eV or less, though it tends to move a layered host's further. Searching 61 defects again, with three times the random moves, found a lower state in HSE06 for 5 of them, by 0.2 to 0.5 eV, and at 7 of 183 stable charges.", "definitions": "The two parts are nearest neighbours of their kinds of site, and an interstitial lies beside its partner or on an atom beside it. A binding energy is the separate parts' energy less the pair's, so it's positive where they attract. At a fixed charge the parts share it in the cheapest way that their counted states allow, which may leave a hole (h⁺) or an electron (e⁻) to the crystal. At a given Fermi level each has its own stable charge, and electrons come and go at that level. A neutral defect is the lowest of its neutral state and its charged ones with their carriers given to the crystal, at the band's edge or self-trapped. Each charge has the lowest sites, shape and spin that were found for it, so a level may join states on unlike sites. Levels are thermodynamic. Stable charges, structures and unlabelled values are HSE06's. A level at or just beyond an edge is of a localised state, and may lie inside the real gap, above all where HSE06's is too narrow. Another functional's values are for the same charges, from its own valence band, and may lie outside its own gap. They're left out where no such state was obtained in it, or its lowest isn't counted. A state isn't counted if a carrier has over 30% of its weight spread on the far half of the atoms, so shallow, hydrogen-like levels are missing, and such a donor or acceptor shows as charged across the gap. Nor is one in which the host breaks down at an extreme charge, by joining its anions with more holes than the parts bring or by further atoms leaving their sites, though most that have a milder charge's shape do count, as do most pairs with v_O at +2. Such states weren't searched in full. A state's energy is its cell's less the perfect cell's, with its electrons exchanged at the valence band's top and no reservoir for its atoms. Its nearest atoms are in Å from its middle. An atom's moment is the spin in its share of the cell, which can be a neighbour's dangling bond's. A small v is a vacancy.", "notes_with_values_in_HSE06_unless_they_name_another_method": ["Some of these results are doubtful; see the notes after them."], "band_gap_eV": {"HSE06": 1.14, "r2SCAN": 0.77}, "binding_energies": {"at_fixed_charge": [{"reaction": "Zn_Si(0) + Si_i(+2) → Zn_Si–Si_i(+2)", "binding_eV": {"HSE06": 3.63, "r2SCAN": 3.23, "r2SCAN_in_the_large_cell": 3.19}}, {"reaction": "Zn_Si(-1) + Si_i(+2) → Zn_Si–Si_i(+1)", "binding_eV": {"HSE06": 3.62, "r2SCAN": 3.39, "r2SCAN_in_the_large_cell": 3.37}}, {"reaction": "Zn_Si(-2) + Si_i(+2) → Zn_Si–Si_i(0)", "binding_eV": {"HSE06": 3.53, "r2SCAN": 3.45, "r2SCAN_in_the_large_cell": 3.45}}], "by_fermi_level_in_HSE06": [{"fermi_level": "the valence band's top", "reaction": "Zn_Si(0) + Si_i(+2) → Zn_Si–Si_i(+2)", "binding_eV": {"HSE06": 3.63}}, {"fermi_level": "mid-gap", "reaction": "Zn_Si(-1) + Si_i(+2) → Zn_Si–Si_i(+1)", "binding_eV": {"HSE06": 3.62}}, {"fermi_level": "the conduction band's bottom", "reaction": "Zn_Si(-2) + Si_i(-1) → Zn_Si–Si_i(0) + 3 e⁻", "binding_eV": {"HSE06": 2.51}}], "between_neutral_defects_in_HSE06": {"binding_eV": {"HSE06": 3.9}, "with_their_carriers_in_the_crystal": []}}, "stable_charges_in_HSE06": [2, 1, 0], "charge_transition_levels": [{"transition": "(+2/+1)", "above_valence_band_eV": {"HSE06": 0.32, "r2SCAN": 0.02, "r2SCAN_in_the_large_cell": 0.02}, "below_conduction_band_in_HSE06_eV": 0.82}, {"transition": "(+1/0)", "above_valence_band_eV": {"HSE06": 0.72, "r2SCAN": 0.39, "r2SCAN_in_the_large_cell": 0.39}, "below_conduction_band_in_HSE06_eV": 0.42}], "parts_alone": {"Zn_Si": {"stable_charges_in_HSE06": [0, -1, -2], "charge_transition_levels": [{"transition": "(0/-1)", "above_valence_band_eV": {"HSE06": 0.32, "r2SCAN": 0.18, "r2SCAN_in_the_large_cell": 0.2}, "below_conduction_band_in_HSE06_eV": 0.83}, {"transition": "(-1/-2)", "above_valence_band_eV": {"HSE06": 0.63, "r2SCAN": 0.45, "r2SCAN_in_the_large_cell": 0.46}, "below_conduction_band_in_HSE06_eV": 0.52}], "levels_at_or_just_beyond_an_edge_in_HSE06": [{"transition": "(+1/0)", "above_valence_band_eV": {"HSE06": 0.01, "r2SCAN": -0.06, "r2SCAN_in_the_large_cell": -0.04}, "below_conduction_band_in_HSE06_eV": 1.14}]}, "Si_i": {"stable_charges_in_HSE06": [2, 0, -1], "charge_transition_levels": [{"transition": "(+2/0)", "above_valence_band_eV": {"HSE06": 0.66, "r2SCAN": 0.44, "r2SCAN_in_the_large_cell": 0.44}, "below_conduction_band_in_HSE06_eV": 0.49}, {"transition": "(0/-1)", "above_valence_band_eV": {"HSE06": 1.1, "r2SCAN": 0.83, "r2SCAN_in_the_large_cell": 0.8}, "below_conduction_band_in_HSE06_eV": 0.04}], "levels_of_metastable_charges_between": [{"transition": "(+2/+1)", "above_valence_band_eV": {"HSE06": 0.69, "r2SCAN": 0.42, "r2SCAN_in_the_large_cell": 0.42}, "below_conduction_band_in_HSE06_eV": 0.45}, {"transition": "(+1/0)", "above_valence_band_eV": {"HSE06": 0.62, "r2SCAN": 0.46, "r2SCAN_in_the_large_cell": 0.45}, "below_conduction_band_in_HSE06_eV": 0.53}]}}, "states": [{"method": "HSE06, with r²SCAN's change to the finer mesh in its energy", "charge": 2, "stable_for_fermi_levels_eV": [0.0, 0.32], "net_spin_μB": 0, "structure": "One Zn lies between the sites, with 10 Si at 2.47 to 2.78 Å.", "energy_eV": {"HSE06": -3317.276}, "of_which_Kumagai_Oba_correction_eV": 0.511, "nearest_atoms": ["Zn 0.00 0.00 0.00", "Si -1.42 -1.43 1.42", "Si 1.43 1.43 1.42", "Si -1.42 1.43 -1.44", "Si 1.43 -1.42 -1.44", "Si 0.01 0.00 2.76", "Si -2.76 0.00 -0.01", "Si 0.00 -2.76 -0.01", "Si 0.01 2.77 -0.01", "Si 2.77 0.01 -0.01", "Si 0.01 0.01 -2.78"]}, {"method": "HSE06, with r²SCAN's change to the finer mesh in its energy", "charge": 1, "stable_for_fermi_levels_eV": [0.32, 0.72], "net_spin_μB": 1, "structure": "One Zn lies between the sites, with 10 Si at 2.46 to 2.78 Å. Its largest moments, in μB, are 0.20 on Zn.", "energy_eV": {"HSE06": -3316.952}, "of_which_Kumagai_Oba_correction_eV": 0.159, "nearest_atoms": ["Zn 0.00 0.00 0.00", "Si 1.43 -1.41 1.43", "Si -1.43 -1.41 -1.43", "Si 1.42 1.44 -1.43", "Si -1.43 1.44 1.42", "Si 0.00 -2.75 0.00", "Si 0.00 0.02 2.76", "Si 2.76 0.02 0.00", "Si -0.01 0.01 -2.76", "Si -2.76 0.02 0.00", "Si -0.01 2.78 0.00"]}, {"method": "HSE06, with r²SCAN's change to the finer mesh in its energy", "charge": 0, "stable_for_fermi_levels_eV": [0.72, 1.14], "net_spin_μB": 0, "structure": "One Zn lies between the sites, with 10 Si at 2.46 to 2.78 Å.", "energy_eV": {"HSE06": -3316.23}, "of_which_Kumagai_Oba_correction_eV": 0, "nearest_atoms": ["Zn 0.00 0.00 0.00", "Si 1.44 -1.40 1.42", "Si -1.42 -1.40 -1.44", "Si -1.42 1.45 1.41", "Si 1.42 1.44 -1.43", "Si 0.01 -2.73 -0.01", "Si 0.01 0.03 2.74", "Si -2.75 0.03 -0.01", "Si 2.77 0.02 -0.01", "Si 0.00 0.02 -2.77", "Si 0.00 2.78 -0.01"], "next_state_found": {"method": "HSE06", "higher_by_eV": {"HSE06": 0.34}, "net_spin_μB": 0, "structure": "One Zn lies 0.47 Å from a 4-fold site of Si, with 5 Si at 2.25 to 2.64 Å. One Si lies between the sites, with 1 Zn at 2.26 Å and 9 Si at 2.47 to 3.11 Å. Those two atoms are 2.26 Å apart."}}], "search": {"charges_tried": [-4, -3, -2, -1, 0, 1, 2, 3, 4], "r2SCAN_relaxations_in_the_small_cell": 481, "r2SCAN_relaxations_in_the_main_cell": 28, "HSE06_relaxations": 4}, "host_crystal": {"lattice": "relaxed in r²SCAN", "primitive_cell_Å": ["0.0000 2.7221 -2.7221", "-2.7221 -2.7221 0.0000", "0.0000 2.7221 2.7221"], "atoms_Å": ["Si -2.0415 0.6805 -2.0416", "Si -0.6805 2.0416 2.0416"], "static_permittivity_in_r2SCAN_xx_yy_zz": [11.7, 11.7, 11.7], "supercells": {"small": {"atoms": 64, "nearest_image_Å": 10.9}, "main": {"atoms": 216, "nearest_image_Å": 16.3, "matrix": [[-3, -6, -3], [-3, 0, 3], [-3, 0, -3]], "k_point": [0.23, -0.23, -0.25]}, "large": {"atoms": 512, "nearest_image_Å": 21.8}}}, "notes_on_the_results": {"notes_with_values_in_HSE06_unless_they_name_another_method": ["Zn_Si–Si_i(+2) is simply an interstitial Zn, since the Si has taken the site back, so its binding is the gain from that exchange.", "Zn_Si–Si_i(+1) is simply an interstitial Zn, since the Si has taken the site back, so its binding is the gain from that exchange.", "Zn_Si–Si_i(0) is simply an interstitial Zn, since the Si has taken the site back, so its binding is the gain from that exchange.", "Zn_Si(+1) has another spin within 0.1 eV, so its spin is undecided."]}, "run_times": ["search of many r²SCAN relaxations, four at a time, in the small cell, 14 runs (64 to 65 atoms): 390 to 1,497 s each on 16 vCPUs (AMD EPYC).", "r²SCAN relaxation, in the main cell, 29 runs: 70 to 759 s each on 8 vCPUs (AMD EPYC, Intel Xeon).", "HSE06 band edges, in the primitive cell (2 atoms): 7 s on 32 vCPUs (AMD EPYC).", "r²SCAN band edges, in the primitive cell, 2 runs (2 atoms): 6 to 14 s each on 32 vCPUs (AMD EPYC).", "HSE06 relaxation, in the main cell, 5 runs: 7 to 14 s each on one H100.", "r²SCAN single point, in the main cell on 2×2×2 k-points, 11 runs: 87 to 274 s each on 16 vCPUs (AMD EPYC).", "r²SCAN single point, in the main cell, 3 runs: 64 to 136 s each on 8 vCPUs (AMD EPYC).", "r²SCAN relaxation, in the large cell: 113 s on 32 vCPUs (AMD EPYC).", "r²SCAN relaxation, in the large cell, 3 runs: 8 to 14 s each on one H100."]}